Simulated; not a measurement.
{"formula": "BiSb2Te3", "space_group": "P-3m1", "property": "relaxed structure and formation energy", "method": {"name": "r²SCAN+rVV10", "program": "dft", "known_error": "On layered crystals in our tests, it missed measured formation enthalpies by 0.08 eV per atom and volumes by 1.9% on average. Its competing phases and elements may have used any of our builds. Put on one zero, their energies agreed within 0.13 meV per atom in nine of ten, but about one magnetic run in fifty ended in another state."}, "notes": ["The values with spin–orbit coupling rest on a further run, with no atom moved. All the others leave it out. In our tests on four compounds of Pb, formation energies lay 0.12 eV per atom below measured enthalpies on average without the coupling, and 0.03 below with it.", "The hull is built from a list of measured and predicted phases of these elements, in the same method. Most of those were relaxed by a learned potential and then loosely by DFT, which in a few left the potential's cell as it was.", "Without spin–orbit coupling, which lowers free atoms of Tl, Pb, Bi and Po, the cohesive energy is too high.", "A label such as Sb1 counts that element's sites, in the structure's order.", "The formation energy is relative to rhombohedral Bi, rhombohedral Sb and trigonal Te."], "caution": "Some of these results are doubtful; see the notes after them.", "values": {"formation_energy_eV_per_atom": -0.159, "energy_above_hull_meV_per_atom": 8, "cohesive_energy_eV_per_atom": 2.77, "band_gap_eV": 0.0, "states_at_fermi_level_per_eV_per_atom": 0.02, "unenhanced_sommerfeld_coefficient_mJ_per_K2_per_mol_of_atoms": 0.05, "density_g_per_cm3": 6.95, "volume_Å3_per_atom": 33.27, "magnetic_order": "none", "formation_energy_with_spin_orbit_eV_per_atom": -0.129, "band_gap_with_spin_orbit_eV": 0.0, "states_at_fermi_level_with_spin_orbit_per_eV_per_atom": 0.04, "dimensions_of_bonding": 2, "is_polar": false, "nearest_neighbours_Å": {"Sb–Sb": 2.93, "Sb–Te": 3.01, "Bi–Te": 3.06}, "neighbours": {"Bi": "6 Te (3 at 3.06 and 3 at 3.24 Å) [BiTe₆ octahedron, angles 84 to 93°]", "Sb1": "6 Te (3 at 3.01 and 3 at 3.18 Å) [SbTe₆ octahedron, angles 86 to 92°]", "Sb2": "3 Sb at 2.93 Å and 3 Te at 3.61 Å", "Te1": "3 Bi at 3.06 Å and 3 Sb at 3.61 Å", "Te2": "3 Sb at 3.01 Å", "Te3": "3 Sb at 3.18 Å and 3 Bi at 3.24 Å"}, "lowest_mixture_of_other_formulas": [{"formula": "BiSb3Te6", "space_group": "Cm", "share_of_atoms": 0.556, "formation_energy_eV_per_atom": -0.167, "structure_is_from": "the Materials Project"}, {"formula": "Bi2Te3", "space_group": "R-3m", "share_of_atoms": 0.278, "formation_energy_eV_per_atom": -0.268, "structure_is_from": "the Materials Project"}, {"formula": "Sb", "share_of_atoms": 0.167}], "energy_above_that_mixture_meV_per_atom": 8}, "structure": {"cell": {"a": 4.339, "c": 24.488}, "sites": [["Bi", "2d", "1/3", "2/3", 0.2088], ["Sb", "2c", 0, 0, 0.3725], ["Sb", "2d", "1/3", "2/3", 0.9691], ["Te", "2c", 0, 0, 0.1371], ["Te", "2d", "1/3", "2/3", 0.4403], ["Te", "2d", "1/3", "2/3", 0.7073]], "relaxed_in": "r²SCAN+rVV10", "before_relaxation": {"source": "a calculated one from the Open Quantum Materials Database", "space_group": "P-3m1", "cell": {"a": 4.396, "c": 24.361}, "sites": [["Bi", "2d", "1/3", "2/3", 0.2075], ["Sb", "2c", 0, 0, 0.373], ["Sb", "2d", "1/3", "2/3", 0.9686], ["Te", "2c", 0, 0, 0.1347], ["Te", "2d", "1/3", "2/3", 0.4415], ["Te", "2d", "1/3", "2/3", 0.7075]]}}, "notes_on_the_results": {"notes": ["DFT reaches this structure both by itself and after a learned potential has taken the relaxation's first steps. No distortion of lower symmetry was looked for, except any that an order of spins or orbitals brings, so the crystal may be unstable against one.", "The states at the Fermi level are averaged over about 0.1 eV. Its bands overlap so little that this average may be what gives it most of them, so they and the Sommerfeld coefficient are only rough.", "Through its 6 Te, Bi shares edges with 6 Bi and 6 Sb, and corners with 6 Sb. Through its 6 Te, Sb1 shares edges with 3 Bi and 6 Sb, and corners with 3 Bi. Through its 3 Te, Sb2 shares edges with 3 Bi, and corners with 3 Bi and 6 Sb (Sb–Te–Sb 74°).", "The strongest bonds, judged by their lengths, form layers, and the shortest contact between those is Sb–Te at 3.61 Å.", "Another structure of this formula, one from OQMD in space group P-3m1 too, is level with the crystal, and has nearly the same volume.", "No moments survive from a start with parallel spins.", "Any gap is under 0.05 eV, as the valence and conduction bands touch or nearly do.", "With spin–orbit coupling it has no gap, as the valence and conduction bands overlap by at least 0.09 eV. Without it there is none, as they touch.", "Its bands, in r²SCAN+rVV10, touch or overlap only slightly, and that functional can close a real gap."]}, "run_times": {"relaxation_and_ground_state": ["The learned potential PET-MAD, first guess at the structure, which DFT may not use (12 atoms): 11 s on 4 vCPUs (Intel Xeon).", "r²SCAN+rVV10 single point, 4 runs (12 atoms): from 10 s (36 k-points, light settings) to 21 s (27 k-points, spin-polarised) on 4 vCPUs (AMD EPYC), summing to 64 s.", "r²SCAN+rVV10 relaxation, 2 runs (12 atoms): 13 s (144 k-points, 5 steps) and 19 s (98 k-points, 9 steps) on 16 vCPUs (AMD EPYC).", "r²SCAN+rVV10 relaxation (12 atoms, 27 k-points, 6 steps): 19 s on 4 vCPUs (AMD EPYC).", "r²SCAN+rVV10 single point with band energies, 5 runs (12 atoms, 98 k-points): from 9 s (bands at 38 k-points) to 24 s (bands at 232 k-points) on 16 vCPUs (AMD EPYC), summing to 64 s.", "r²SCAN+rVV10 single point with density of states (12 atoms, 98 k-points, 784-point k-mesh for the density of states): 19 s on 16 vCPUs (AMD EPYC).", "r²SCAN+rVV10+SOC single point with density of states (12 atoms, 98 k-points, 784-point k-mesh for the density of states): 52 s on 16 vCPUs (AMD EPYC).", "r²SCAN+rVV10+SOC single point with band energies (12 atoms, 98 k-points, bands at 11 k-points): 24 s on 16 vCPUs (AMD EPYC).", "Together these used 57 vCPU-minutes."]}}